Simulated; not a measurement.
{"subject": "Segregation of S in place of Ni to the (101) twin boundary of NiSi (MnP type)", "series": ["Guests in place of Ni at the (101) twin boundary of NiSi (MnP type), in which the guest changes", "S in place of Ni at the grain boundaries of NiSi (MnP type), in which the boundary changes"], "method": "Plane-wave PAW r²SCAN, at a cutoff of 480 eV, with no spin–orbit coupling, zero-point energy or entropy. The periodic cell has 224 sites and one guest for every 1.01 nm² of the boundary, 10.1 Å from its images. Its size is fixed, and its second boundary, whose atoms are held, is 13.3 Å away. The learned potential PET-MAD proposed forms at the boundary from 46 starts. r²SCAN relaxed 8 of those forms, mostly the likeliest to be lowest. The perfect crystal, in a cell of 96 sites, was searched likewise. Throughout, the perfect crystal included, the guest replaces one Ni atom. It may prefer another sort of site, which isn't compared here. The boundary has more symmetry than the whole cell, so some of the forms that were relaxed may be near copies. Only the lowest of any that match is listed. A guest beside a vacancy wasn't tried, and a large one may lie lower there. Relaxations ran to 0.015 eV/Å, looser than the program's default, on 4 k-points with a Gaussian smearing of 0.25 eV. Each energy is a single point on 21 k-points, at a smearing of 0.15 eV, with a search for lower electronic states, extrapolated to no smearing. In those the program solves a few k-points and interpolates to the rest, which isn't its default, and the search's trials take a coarser mesh. The other cells' meshes are about as dense. The other methods are such single points on r²SCAN's lowest structures, scaled to their own volume of NiSi: PBEsol (360 eV, lengths × 0.9978) and RPBE (360 eV, lengths × 1.0162). Neighbours are an element's atoms up to 1.25 times as far as its nearest. A segregation energy is a form's energy less that of the guest's lowest form in the perfect crystal, so a negative one means that the boundary binds it. Whether the guest would dissolve or precipitate isn't tested.", "known_errors": "In our tests on 6 cases in conducting compounds, twice the area moved the lowest segregation energy by 0.03 eV on average (3% of the mean size, and at most 0.05 eV), and the change in the work of separation by 0.02 eV on average (2% of the mean size, and at most 0.03 eV). Harder searches on other potentials found a form over 0.05 eV lower, in the bulk or at the boundary, in 1 of 20 random cases, and on the faces in 1 of 20. The wider cells were of NiAl, RuAl and TiN, the searches were in those, ZrN and TaN, and neither had a silicide or an antisite.", "lab_check": "Too few measurements could be compared to pass or fail our segregation energies in conducting compounds. Against the only one, a loosely measured free energy in NiAl, r²SCAN bound the guest too strongly, by 438% of the measured size.", "clean_boundary": {"method": "r²SCAN", "crystal": "MnP type", "disorientation_deg": 85.01, "energy_J_m2": 0.573, "excess_volume_A": 0.15, "work_of_separation_J_m2": 3.5, "roomiest_hole_radius_A": 2.06, "roomiest_hole_radius_in_the_bulk_A": 1.93, "repeat_in_coincidence_cells": 2, "found_by": "A search of 978 trials on interatomic potentials, ranked by the learned PET-MAD, varied the grains' slide, the boundary's number of atoms and its repeat, at the crystal's composition. r²SCAN relaxed the lowest candidates, and this is the lowest of those that ended soundly, or the simplest that ties with it."}, "in_the_perfect_crystal": [{"form": "in place of Ni", "r²SCAN": {"site_without_the_guest": {"neighbours": "6 Si at a mean 2.34 Å and 4 Ni at a mean 2.67 Å", "Voronoi_volume_A3": 11.5}, "guest_off_that_site_A": 0.6, "guest_to_neighbours_A": {"Si": [2.2, 2.2, 2.37, 2.52], "Ni": [2.22]}, "guest_Voronoi_volume_A3": 13.3, "largest_move_of_the_host_A": 0.32, "guest_Bader_charge_e": -1.46}}], "at_the_boundary": [{"form": "off its site, on the plane, with one Ni site left empty 1.8 Å away", "r²SCAN": {"site_without_the_guest": {"neighbours": "6 Si at a mean 2.33 Å and 3 Ni at a mean 2.73 Å", "Voronoi_volume_A3": 11.8}, "guest_off_that_site_A": 1.79, "guest_to_neighbours_A": {"Ni": [2.24, 2.24, 2.33, 2.33], "Si": [2.76, 2.97, 3.2, 3.2, 3.25, 3.25, 3.28, 3.28, 3.41, 3.45, 3.45]}, "guest_Voronoi_volume_A3": 15.2, "largest_move_of_the_host_A": 1.61, "guest_Bader_charge_e": -0.65, "segregation_energy_eV": -1.84}}, {"form": "off its site, on the plane, with one Ni site (the roomiest) left empty 2.0 Å away", "r²SCAN": {"site_without_the_guest": {"neighbours": "5 Si at a mean 2.34 Å and 5 Ni at a mean 2.67 Å", "Voronoi_volume_A3": 12.2}, "guest_off_that_site_A": 2.02, "guest_to_neighbours_A": {"Ni": [2.19, 2.24, 2.34, 2.41], "Si": [2.3, 2.86]}, "guest_Voronoi_volume_A3": 14.4, "largest_move_of_the_host_A": 1.2, "guest_Bader_charge_e": -0.89, "segregation_energy_eV": -1.81}}, {"form": "in place of Ni, 1.4 Å from the plane (the tightest site)", "r²SCAN": {"site_without_the_guest": {"neighbours": "6 Si at a mean 2.29 Å and 3 Ni at a mean 2.54 Å", "Voronoi_volume_A3": 10.8}, "guest_off_that_site_A": 0.69, "guest_to_neighbours_A": {"Si": [2.24, 2.24, 2.25], "Ni": [2.97, 2.97, 3.21, 3.33, 3.33, 3.42, 3.43, 3.52, 3.52]}, "guest_Voronoi_volume_A3": 15.0, "largest_move_of_the_host_A": 1.05, "guest_Bader_charge_e": -1.45, "segregation_energy_eV": -1.48}}, {"form": "off its site, 0.3 Å from the plane, with one Ni site left empty 2.1 Å away", "r²SCAN": {"site_without_the_guest": {"neighbours": "6 Si at a mean 2.32 Å and 4 Ni at a mean 2.75 Å", "Voronoi_volume_A3": 11.7}, "guest_off_that_site_A": 2.13, "guest_to_neighbours_A": {"Ni": [2.19, 2.24, 2.25, 2.26], "Si": [2.24]}, "guest_Voronoi_volume_A3": 13.5, "largest_move_of_the_host_A": 1.07, "guest_Bader_charge_e": -0.94, "segregation_energy_eV": -1.29}}], "lowest_form": {"segregation_energy_eV": {"r²SCAN": -1.84, "PBEsol": -1.7, "RPBE": -1.47}, "agreement": "The methods agree on the sign. In r²SCAN, PBEsol and RPBE the boundary binds the guest. They span 0.37 eV, or 20% of the largest."}, "cohesion": {"method": "The cell is parted at the weakest cut that was found for the clean boundary (others may be as weak) by 13 Å of vacuum, with a dipole correction, and relaxed. The change in the work of separation is the guest's energy on the faces less that in its lowest form at the boundary (Rice and Wang's measure), so a positive one strengthens it and a negative one embrittles it. This is ideal brittle parting, with no plasticity, and it matters only as far as the guest gathers there. r²SCAN relaxed 11 of the potential's forms on the faces.", "lab_check": "Too few measurements could be compared to pass or fail our changes to cohesion in conducting compounds. r²SCAN had the right sign for 0 of 2 guests that mechanical tests find to strengthen NiAl's boundaries, or for 2 of 2 with the guest left where the cut finds it. No other compound was checked.", "doubts": ["Some of these results are doubtful; see the notes after them."], "with_the_guest_in_its_lowest_form_on_or_just_under_either_face": {"form": "1.4 Å beyond the outermost plane of a face that ends in Ni and Si, with one Ni site left empty 2.4 Å away", "r²SCAN": {"site_without_the_guest": {"neighbours": "4 Si at a mean 2.24 Å and 2 Ni at a mean 2.46 Å"}, "guest_off_that_site_A": 2.35, "guest_to_neighbours_A": {"Si": [2.05], "Ni": [2.17]}, "largest_move_of_the_host_A": 0.8, "guest_Bader_charge_e": -1.06, "change_in_work_function_eV": 0.04, "segregation_energy_eV": -4.4}, "change_in_work_of_separation_eV_per_guest": {"r²SCAN": -2.56, "PBEsol": -2.35, "RPBE": -2.54}, "at_this_coverage": {"r²SCAN": {"J_m2": -0.41, "percent_of_the_clean_work": -11.6}}, "agreement": "The methods agree on the sign. In r²SCAN, PBEsol and RPBE it lowers the work of separation of the boundary. They span 0.21 eV, or 8% of the largest.", "on_another_form": "In PBEsol the change is that of another of r²SCAN's forms there, which lies lower in that method."}, "with_the_guest_left_where_that_cut_finds_it": {"form": "1.4 Å beyond the outermost plane of a face that ends in Ni and Si, with one Ni site left empty 2.9 Å away", "r²SCAN": {"site_without_the_guest": {"neighbours": "5 Si at a mean 2.30 Å and 1 Ni at a mean 2.57 Å"}, "guest_off_that_site_A": 2.87, "guest_to_neighbours_A": {"Ni": [2.32, 2.33], "Si": [2.39, 2.4]}, "largest_move_of_the_host_A": 0.25, "guest_Bader_charge_e": -0.92, "change_in_work_function_eV": 0.11, "segregation_energy_eV": -4.23}, "change_in_work_of_separation_eV_per_guest": {"r²SCAN": -2.39, "PBEsol": -2.35, "RPBE": -2.3}, "at_this_coverage": {"r²SCAN": {"J_m2": -0.38, "percent_of_the_clean_work": -10.8}}, "agreement": "The methods agree on the sign. In r²SCAN, PBEsol and RPBE it lowers the work of this parting, which isn't the easiest. They span 0.09 eV, or 4% of the largest."}, "notes_on_the_results": {"doubts": ["So its faces are metastable, and the value of a guest that disturbs them is unsure by up to about 1.3 eV."]}}, "structure": {"about": "The lowest form at the boundary, relaxed in r²SCAN, in Å, from the guest outwards. The boundary is normal to z.", "cell": [[6.689, 7.559, 0.0], [-6.689, 7.559, 0.0], [0.0, 0.0, 26.658]], "atoms": "S 0.00 0.00 0.00; Ni 1.89 1.17 -0.29; Ni -1.89 1.17 -0.29; Ni 1.54 -0.31 1.71; Ni -1.54 -0.31 1.72; Si 0.00 2.76 -0.17; Si 0.00 -2.96 -0.29; Si 1.64 -1.95 -1.95; Si -1.64 -1.94 -1.95; Si 1.70 2.00 1.91; Si -1.70 2.00 1.91; Si 1.67 1.12 -2.59; Si -1.68 1.12 -2.59; Ni 2.10 -2.65 0.27; Ni -2.11 -2.65 0.27; Si 0.00 -0.68 3.34; Si 3.36 -0.73 0.35; Si -3.36 -0.72 0.35; Ni 3.27 -0.38 -1.88; Ni -3.28 -0.38 -1.88; Si -1.64 -2.52 2.51; Si 1.64 -2.51 2.51; Si 0.00 -1.35 -3.69; Ni 0.00 3.55 1.88; Ni 1.59 3.32 -1.71; Ni -1.59 3.32 -1.72; Ni 0.00 0.85 -4.11; Ni 0.00 -4.08 1.76; Si 0.00 3.01 -3.29; Ni -1.66 0.89 4.05; Ni 1.67 0.89 4.05; Si 3.35 2.99 -0.26; Si -3.35 2.98 -0.26; Si 0.00 2.45 3.90; Si -3.33 -0.61 3.20; Si 3.33 -0.61 3.20; Ni 1.50 -4.27 -1.68; Ni -1.50 -4.27 -1.68; Ni 4.72 1.06 -0.34; Ni -4.72 1.05 -0.34; Ni 0.00 -2.88 4.12; Ni -1.90 4.85 0.37; Ni 1.90 4.85 0.37; Ni 3.39 3.50 1.94; Ni -3.40 3.50 1.94; Ni 1.66 -2.99 -4.04; Ni -1.66 -2.99 -4.04; Si 3.35 -1.43 -3.90; Si -3.36 -1.43 -3.90; Ni 3.35 0.86 -4.14; Ni -3.36 0.86 -4.14; Ni 5.15 -0.42 1.73; Ni -5.15 -0.42 1.72; Si 0.00 -5.49 -0.17; Si 3.37 3.09 -3.20; Si -3.38 3.09 -3.20; Ni 0.00 -0.62 5.56; Si 0.00 -4.55 -3.36; Si 5.00 1.88 1.85; Si -5.00 1.88 1.86; Si 3.36 2.45 3.93; Si -3.36 2.45 3.93; Si -4.99 1.10 -2.58; Si 4.99 1.10 -2.58; Ni -1.66 -0.75 -5.44; Ni 1.65 -0.76 -5.45; Si -1.70 4.99 2.63; Si 1.70 4.99 2.63; Ni -3.29 -2.81 4.13; Ni 3.29 -2.81 4.14; Si -1.68 1.51 -5.67; Si 1.68 1.50 -5.69; Si 0.00 6.15 0.24; Si 1.69 5.64 -1.81; Si -1.69 5.64 -1.81; Ni 0.00 4.70 4.17; Ni 1.65 4.57 -4.01; Ni -1.65 4.57 -4.01; Ni 0.00 3.08 -5.52; Si -1.65 -2.22 5.70; Si 1.65 -2.23 5.71; Si 0.00 -5.14 3.85; Ni 3.32 -0.63 5.51; Ni -3.33 -0.63 5.51; Ni 5.01 0.86 4.05; Ni -5.01 0.86 4.05; Ni -1.68 3.09 5.48; Ni 1.68 3.09 5.49; Si -1.68 0.88 6.32; Si 1.68 0.88 6.33; Si 0.00 -1.03 -7.03; Ni 0.00 -4.47 -5.56; Ni 3.35 3.09 -5.50; Ni -3.36 3.09 -5.50; Si -1.67 -2.95 -6.30; Si 1.67 -2.95 -6.31; Si 0.00 6.14 -3.80; Ni -1.65 -4.48 5.47; Ni 1.65 -4.49 5.48; Ni 5.03 -0.76 -5.44; Ni 0.00 7.24 -1.75; Ni -5.03 -0.76 -5.45; Si 0.00 2.81 7.05; Si 0.00 6.89 3.34; Si 5.02 1.51 -5.68; Si -5.02 1.50 -5.70; Si 3.34 -1.02 -7.01; Si -3.35 -1.02 -7.01; Si 0.00 -1.67 7.66; Ni 0.00 -6.74 -4.12; Si 0.00 2.06 -7.64; Ni -0.01 0.60 7.89; Si -1.67 4.60 -6.28; Si 1.67 4.59 -6.28; Ni -1.67 0.48 -7.77; Si -1.70 5.35 5.68; Si 1.69 5.34 5.70; Ni 1.67 0.49 -7.82; Si 5.01 0.87 6.31; Si -5.01 0.86 6.32; Si 3.35 2.80 7.05; Si -3.36 2.80 7.05; Si 3.34 -1.67 7.65; Si -3.34 -1.67 7.65; Ni -0.01 -3.23 -7.88; Si 0.00 -4.78 7.06; Ni -3.34 0.59 7.89; Si 3.34 2.07 -7.63; Si -3.35 2.07 -7.63; Ni 3.35 0.59 7.89; Ni -1.67 -3.26 7.80; Ni 1.67 -3.26 7.84; Ni 0.00 6.92 5.56; Ni -0.01 4.33 -7.86; Ni -1.68 4.31 7.80; Ni 1.68 4.31 7.84; Ni -3.34 -3.22 -7.86; Ni 3.35 -3.22 -7.86; Ni 5.01 0.48 -7.78; Ni -5.01 0.48 -7.82; Ni 0.00 -1.00 -9.29; Ni 1.67 -1.06 9.20; Ni -1.67 -1.02 9.21; Si 0.00 -5.50 -7.65; Si 0.00 6.53 -7.03; Si 0.00 5.87 7.66; Si 1.67 1.23 9.46; Ni 1.67 2.70 -9.18; Ni 0.00 2.80 9.32; Ni -1.67 2.74 -9.18; Si -1.67 1.23 9.52; Si 1.67 -2.57 -9.43; Ni 3.34 -1.01 -9.29; Ni -3.35 -1.01 -9.29; Si -1.68 -2.57 -9.49; Si -1.67 0.53 -10.00; Si 1.67 0.50 -10.12; Ni 3.34 2.79 9.32; Ni -3.35 2.79 9.32; Ni 0.00 -4.77 9.32; Ni -1.68 -4.82 -9.19; Ni 1.67 -4.86 -9.18; Ni -0.01 -6.98 7.89; Ni -5.02 -1.06 9.20; Ni 5.01 -1.02 9.21; Si -1.67 -3.23 10.03; Si -5.02 1.23 9.46; Si 1.67 -3.27 10.15; Si 1.67 4.99 -9.43; Si 5.02 1.23 9.52; Si 0.00 -1.33 10.76; Si -1.67 4.99 -9.49; Si 0.00 2.44 -10.73; Si -1.67 4.33 10.03; Si 1.67 4.29 10.15; Si 5.01 0.54 -10.00; Si -5.02 0.50 -10.13; Si 3.34 -1.34 10.76; Si -3.35 -1.34 10.76; Ni 0.00 6.56 -9.29; Si 3.34 2.44 -10.73; Si -3.35 2.44 -10.73; Ni 1.67 0.18 11.43; Ni -0.13 0.28 -11.62; Si -0.01 1.74 11.52; Si -0.01 -2.04 -11.49; Ni -1.67 0.13 11.56; Si 0.00 -5.12 -10.73; Ni -3.22 0.28 -11.62; Ni 1.67 -3.60 -11.41; Si -3.34 1.74 11.52; Si 3.35 1.74 11.52; Ni 3.47 0.28 -11.62; Si -3.34 -2.04 -11.49; Si 3.35 -2.04 -11.49; Ni -0.13 -3.50 11.64; Ni 1.67 3.96 -11.41; Ni -1.67 -3.65 -11.54; Ni -1.67 3.91 -11.54; Ni -0.13 4.06 11.64; Si 0.00 6.22 10.76; Ni -5.02 0.18 11.43; Ni -3.22 -3.50 11.64; Ni 5.02 0.13 11.56; Ni 3.47 -3.50 11.64; Si -0.01 5.52 -11.49; Si -0.01 -5.82 11.52; Ni 0.26 -1.25 13.00; Si 1.67 0.60 -13.02; Ni 0.26 2.52 -12.97; Si -1.67 1.27 -13.11; Ni 3.08 -1.25 13.00; Si -1.67 -2.51 13.13; Si 1.67 -3.18 13.04; Ni -3.61 -1.26 13.00; Ni 3.08 2.52 -12.97; Ni -3.61 2.52 -12.97; Ni -0.13 -7.28 -11.62; Si 1.67 4.38 13.04; Ni 0.26 -5.03 -12.97; Si -5.02 0.60 -13.02; Si 5.02 1.27 -13.11; Si -1.67 5.05 13.13; Ni 0.26 6.30 13.00"}, "run_times": ["relaxations with the learned potential PET-MAD, which propose the guest's sites, 3 runs (96 to 224 atoms): 153 to 423 s each on 16 vCPUs (AMD EPYC, Intel Xeon).", "r²SCAN relaxation, 2 runs (96 atoms): 98 to 144 s each on 8 vCPUs (AMD EPYC).", "r²SCAN single point, with a search for lower electronic states, in the DFT code, 2 runs (96 atoms): 336 to 449 s each on 8 vCPUs (AMD EPYC).", "PBEsol stresses of the perfect crystal, for its lattice, in the DFT code (8 atoms): 54 s on 16 vCPUs (AMD EPYC).", "PBEsol single point, with a search for lower electronic states, in the DFT code, 2 runs (96 atoms): 165 to 221 s each on 8 vCPUs (AMD EPYC).", "RPBE stresses of the perfect crystal, for its lattice, in the DFT code (8 atoms): 49 s on 16 vCPUs (AMD EPYC).", "RPBE single point, with a search for lower electronic states, in the DFT code, 2 runs (96 atoms): 156 to 215 s each on 8 vCPUs (AMD EPYC).", "r²SCAN relaxation, 18 runs (224 atoms): 14 to 45 s each on one H200.", "r²SCAN relaxation, 16 runs (224 atoms): 252 to 936 s each on 16 vCPUs (AMD EPYC, Intel Xeon).", "r²SCAN single point, with a search for lower electronic states, in the DFT code, 11 runs (224 atoms): 51 to 81 s each on one H200.", "PBEsol single point, with a search for lower electronic states, in the DFT code, 3 runs (224 atoms): 27 to 56 s each on one H200.", "PBEsol single point, with a search for lower electronic states, in the DFT code, 2 runs (224 atoms): 30 to 38 s each on one H100.", "RPBE single point, with a search for lower electronic states, in the DFT code, 5 runs (224 atoms): 29 to 42 s each on one H200.", "r²SCAN relaxation, 2 runs (224 atoms): 20 to 26 s each on one H100."]}